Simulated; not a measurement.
{"material": "amorphous Sb₂₀Ag₁₅As₁₅Se₅₀", "nominal_atomic_percent": {"Ag": 15.0, "As": 15.0, "Sb": 20.0, "Se": 50.0}, "how_its_cells_were_made": "The learned potential PET-MAD-S 1.6 cooled 6 melts of about 100 atoms (starting temperature 1000 to 1200 K) at 8.2 to 9.5 K/ps, under 1 GPa and with its pressure corrected to DFT's, to 45% of their starting temperature, and then to 300 K in a few ps. VASP, in r²SCAN+rVV10 without spin, then relaxed each glass's atoms and volume at 0 K. The melts were cooled under a load, which was chosen to bring six trial glasses near their measured densities. So fast a quench leaves more disorder than a real glass has, and the composition may really crystallise or unmix.", "cell": "Number 1 of 6. One cell's values scatter about the glass's.", "atoms_in_the_cell": {"Ag": 15, "As": 15, "Sb": 20, "Se": 50}, "structure": {"method": "A learned potential's quench, last relaxed in r²SCAN+rVV10 by our DFT code.", "cubic_cell_side_angstrom": 13.977, "positions_angstrom": {"Ag": [[1.8, 0.88, 8.33], [3.11, 0.58, 4.92], [2.88, 4.29, 10.58], [1.85, 2.62, 2.14], [4.72, 4.63, 8.48], [7.91, 13.83, 11.71], [9.4, 8.87, 2.04], [5.68, 12.29, 3.15], [8.77, 3.69, 3.36], [13.09, 7.97, 3.35], [0.95, 6.49, 9.71], [2.56, 2.95, 13.14], [4.42, 0.77, 12.22], [1.13, 9.34, 0.05], [9.17, 2.15, 10.46]], "As": [[0.23, 12.29, 7.07], [4.91, 7.63, 4.62], [2.73, 7.95, 3.61], [4.92, 1.12, 1.2], [6.13, 10.72, 7.72], [1.33, 5.77, 1.05], [10.42, 10.77, 13.35], [13.03, 4.66, 2.79], [2.97, 7.62, 1.11], [10.59, 5.34, 2.49], [4.71, 7.75, 10.39], [8.23, 10.26, 6.48], [5.0, 12.69, 6.61], [13.11, 2.23, 10.79], [7.29, 1.64, 0.48]], "Sb": [[8.62, 4.8, 13.07], [13.01, 0.54, 2.61], [10.99, 12.72, 9.49], [1.22, 4.62, 6.46], [8.82, 12.81, 3.24], [5.39, 10.98, 11.09], [1.41, 13.39, 0.01], [5.12, 5.01, 4.07], [8.3, 7.72, 9.02], [12.61, 4.36, 12.46], [6.92, 2.34, 6.18], [6.45, 8.14, 2.47], [1.54, 10.49, 10.39], [4.65, 1.59, 9.25], [2.99, 10.59, 3.13], [10.81, 1.33, 5.35], [11.22, 5.16, 8.42], [1.39, 8.42, 6.31], [11.62, 9.86, 10.02], [11.47, 10.25, 5.12]], "Se": [[10.27, 1.31, 2.78], [12.9, 3.31, 4.73], [0.92, 3.07, 9.43], [12.43, 6.16, 10.5], [6.15, 8.69, 12.1], [13.57, 6.62, 5.8], [3.78, 13.02, 8.69], [3.7, 10.82, 5.69], [5.87, 12.62, 12.93], [2.56, 11.25, 13.32], [10.69, 8.33, 8.13], [1.35, 5.21, 12.66], [10.51, 7.31, 3.8], [7.5, 10.53, 4.23], [10.32, 12.98, 12.06], [6.35, 4.93, 6.41], [2.55, 4.42, 4.18], [7.81, 7.87, 6.43], [11.18, 11.66, 2.97], [10.28, 6.42, 0.37], [13.98, 10.2, 4.55], [8.78, 5.17, 9.35], [8.75, 13.57, 5.74], [11.83, 12.36, 6.65], [7.24, 1.49, 8.69], [9.34, 3.44, 5.89], [13.51, 10.09, 11.97], [4.12, 3.34, 1.14], [9.77, 9.18, 11.66], [13.31, 2.81, 1.2], [0.06, 9.25, 8.5], [13.66, 13.05, 9.43], [5.08, 6.52, 0.89], [1.89, 13.92, 2.52], [2.72, 6.39, 7.73], [10.23, 2.84, 12.82], [7.43, 11.6, 9.54], [5.39, 0.78, 3.57], [5.18, 5.46, 10.93], [8.4, 10.69, 0.51], [13.61, 7.49, 0.87], [6.7, 2.23, 12.2], [12.85, 13.38, 0.2], [3.92, 2.43, 6.93], [1.83, 0.82, 11.91], [2.47, 8.14, 11.36], [11.42, 2.53, 9.04], [7.32, 3.93, 1.28], [5.16, 10.26, 1.6], [0.71, 0.39, 5.92]]}}, "density": {"method": "The volume that VASP's r²SCAN+rVV10 gave after the learned potential's quench.", "known_error": "It was about 4% under the measured density in 32 chalcogenide glasses and films.", "g_per_cm3": 5.55}, "thermal_conductivity": {"method": "Calculated by the harmonic theory of Allen and Feldman, in r²SCAN+rVV10 without spin, by our plane-wave PAW DFT code. That relaxed the cell's atoms again at its volume, to 0.003 eV/Å, and found its force constants by perturbation theory, at 420 eV and Γ. They were interpolated to 4×4×4 wavevectors. The long-ranged forces of the Born charges are left out in this cell, where the filled and empty levels at that k-point, which may be a defect's, lie within 0.5 eV, and the levels there are smeared by 0.05 eV. A mode's diffusivity sums its couplings to the others by the heat flux, and we gave that sum's delta function a Gaussian's standard deviation of 0.35 meV, which is four spacings of the lower half of the modes. The modes have Bose–Einstein statistics, and the structure is frozen at every temperature. Anharmonicity, the long free paths of sound waves, any electrons' heat and a film's interfaces are left out.", "known_error": "It usually reads low, and it failed its check on changes. For about 35 chalcogenide glasses and films at room temperature, it gave a median of about 0.75 of the measured value, and 0.6 to 1.15 for eight in ten. Most bulk selenides read about 0.7, as did Ge₂Sb₂Te₅, the best-measured film, while one laboratory's films and two Te-rich glasses mostly read high. It followed the changes among bulk Ge–Ga–Se glasses, but among like tellurides it did worse than assuming none. Other temperatures are unchecked, and many such glasses soften or crystallise below 600 K.", "at_300_k_w_per_m_k": 0.175, "along_x_y_and_z_at_300_k_w_per_m_k": [0.179, 0.177, 0.168], "by_temperature_w_per_m_k": {"100 K": 0.16, "150 K": 0.169, "200 K": 0.172, "250 K": 0.174, "300 K": 0.175, "400 K": 0.176, "500 K": 0.176, "600 K": 0.177}, "notes_on_the_results": {"cautions": ["Its response to a field was very uneven, or off by over 10% by the program's estimate, so it was run again without the field."]}}, "run_times": ["r²SCAN+rVV10 relaxation, perturbation theory with a field and Allen–Feldman sums in our DFT code (100 atoms): 4,262 s on 16 vCPUs (AMD EPYC).", "r²SCAN+rVV10 relaxation, perturbation theory and Allen–Feldman sums in our DFT code (100 atoms): 3,326 s on 16 vCPUs (AMD EPYC)."]}